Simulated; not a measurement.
{"formula": "Tl3Pr2PmS6", "space_group": "C2/m", "property": "effective masses", "method": {"name": "r²SCAN+rVV10 without spin–orbit coupling or phonons, as the bare bands' conductivity masses, averaged over each edge's carriers at 300 K", "program": "Our DFT code and BoltzTraP2 26.3.1", "known_error": "We have no test with 4f electrons in the core, and in our tests against HSE06 with spin–orbit coupling, r²SCAN's mean masses were 8% off for the electrons of 12 semiconductors and 13% off for the holes of nine, which were mostly too light."}, "notes": ["A carrier's mass is the harmonic mean over directions.", "The distance to the next band is the least at one k-point, among the states within 0.1 eV of the edge.", "Real 4f levels, which are left out, can lie within the gap, and then take the place of a band edge.", "Coordinates of k are in the reciprocal axes of the conventional cell.", "The remaining notes are on the crystal's structure and ground state.", "Pr and Pm are calculated as trivalent, with their 4f electrons held in the core, so those moments and levels are left out. Their PAW files are pslibrary's, regenerated with an added f projector that was set by agreement with VASP.", "The gap in r²SCAN+rVV10 is typically 20 to 30% too narrow, by our tests.", "The ground state's values with spin–orbit coupling are our DFT code's without it, plus the changes that VASP finds in r²SCAN, since our DFT code can't add it with our PAW files that hold 4f electrons in the core."], "values": {"electron_mass_mₑ": 0.87, "electron_masses_by_direction_mₑ": {"along b": 0.61, "along a": 0.61, "normal to the ab plane": 5.7}, "electron_density_of_states_mass_mₑ": 2.9, "effective_density_of_conduction_states_at_300_K_per_cm3": 1.2e+20, "conduction_bottom_at": "zone-boundary point k = (0.5, 0.5, −0.5)", "distance_to_the_next_conduction_band_eV": 0.22, "hole_mass_mₑ": 0.36, "hole_masses_by_direction_mₑ": {"normal to the ab plane": 0.23, "along b": 0.49, "along a": 0.49}, "hole_density_of_states_mass_mₑ": 0.37, "effective_density_of_valence_states_at_300_K_per_cm3": 5.6e+18, "valence_top_at": "zone-boundary point k = (0, 0, 0.5)", "distance_to_the_next_valence_band_eV": 1.07}, "structure": {"cell": {"a": 7.204, "b": 12.478, "c": 7.804, "beta": 107.92}, "sites": [["Tl", "2a", 0, 0, 0], ["Tl", "4g", 0, 0.333, 0], ["Pr", "4h", 0, 0.1667, 0.5], ["Pm", "2d", 0, 0.5, 0.5], ["S", "4i", 0.2404, 0, 0.7087], ["S", "8j", 0.234, 0.3354, 0.7078]], "relaxed_in": "r²SCAN+rVV10", "starting_structure": "a calculated one from the Alexandria database"}, "ground_state": {"method": "r²SCAN+rVV10", "program": "our DFT code", "energy_above_hull_meV_per_atom": 0, "magnetic_order_without_4f_moments": "none"}, "run_times": {"this_property": ["Our DFT code, r²SCAN+rVV10 single point with band energies, 6 runs (12 atoms, 30 k-points): from 9 s (bands at 320 k-points) to 22 s (bands at 284 k-points) on 16 vCPUs, summing to 84 s.", "BoltzTraP2, band interpolation and Boltzmann transport (12 atoms, 4 bands, 720 irreducible k-points): 24 s on 4 vCPUs (AMD EPYC).", "Together these used 24 vCPU-minutes."]}}